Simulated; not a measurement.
{"property": "capture of carriers at a defect's level", "host": "wurtzite GaN", "formula": "GaN", "space_group": "P6_3mc", "defect": "Li on a site of Ga next to Mg on a site of Ga", "symbol": "Li_Ga–Mg_Ga", "level": "(-2/-3)", "series": ["Capture at the levels of Li_Ga–Mg_Ga in wurtzite GaN", "Capture at the (-2/-3) level of Li_Ga in wurtzite GaN, alone and with a neighbouring defect", "Capture at the (-2/-3) level of Mg_Ga in wurtzite GaN, alone and with a neighbouring defect"], "method": "Every value is calculated by DFT, and not measured, in our plane-wave PAW DFT code. Each is under its method's name: the screened hybrid HSE06; DD-r²SCAN, which is r²SCAN with a share of 1/ε∞ = 0.184 of unscreened exact exchange; the middle-range hybrid HISS; or plain r²SCAN, whose gap is too narrow. The cell has 156 sites, on r²SCAN's lattice, with one mean-value k-point and smooth cutoffs centred on 480 eV (HSE06 and HISS) and 510 eV (DD-r²SCAN and r²SCAN). Each charge's start came from a search of many sites, shapes and spins in r²SCAN and HSE06, on an earlier build, or from further HSE06 relaxations that bettered it. HSE06 relaxed those starts. To find two states that a downhill path joins, one charge's structure is then given the other charge and relaxed. Each method relaxed both states at those spins, and followed each along the line through the minima, with closed shells kept unpolarised. Lower electronic states were searched for at both minima's structures, and not at the other points. The points take a looser SCF tolerance than the default, which moved a test's energy by under 0.2 meV. Where the carrier leaves its orbital on the defect, the difference of the two curves is extended as a straight line. Levels have Kumagai and Oba's correction (Phys. Rev. B 89, 195205), and count from that method's own band edges. The ions beyond the cell are added, as a second vibration that a point charge displaces, to the relaxation energies, Huang–Rhys factors, light, barriers and cross-sections. Cross-sections follow Alkauskas, Yan and Van de Walle (Phys. Rev. B 90, 075202), on each method's anharmonic curves. All take HSE06's electron–phonon coupling with the bands within 26 meV of the edge, uncorrected for the cell's charge, and a point charge's Sommerfeld factor at HSE06's harmonic mean mass. That analysis is by our own code. There is no spin–orbit coupling, dispersion term, vibrational entropy or narrowing of the gap by vibrations.", "lab_check": {"result": "This kind missed most of the marks that were set before it was compared with measurements. Only its levels passed. The figures are HSE06's, mostly for Si, Ge and GaN, and no gate oxide or silicon nitride was checked.", "levels": "Passed in HSE06 and DD-r²SCAN, and missed in the other two. 55 of 57 were found, and missed by 0.13 eV on average (10% of the gap), and by up to 0.67. DD-r²SCAN's missed by 0.13, HISS's by 0.18 and r²SCAN's by 0.28. Differences within a host missed by 0.14 eV, which is 90% of their mean size, though those over 0.2 eV had the right sign in 93% of pairs. The only three in oxides (Ga₂O₃ and ZnO) were all about 0.4 eV too shallow (34 to 71% of their depth). HSE06's gaps of GaN and AlN are 8% too narrow, and the other hybrids' 5 to 16% too wide. Oxides' gaps may be further off.", "relaxation_energies": "Missed. 20 were too large by 0.17 eV on average (53% of the measured mean), as an offset and not a factor, and the other hybrids' were larger still. In GaN about 0.07 eV of that comes from how the measured ones are defined. Changes within a host were good to 28%, and those over 0.1 eV had the right sign in 96% of pairs. Ten phonon energies were 37% too low, largely as they leave out the ions beyond the cell.", "light": "Missed. All 16 energies were too low, by 0.45 eV on average (17%; DD-r²SCAN's missed by 12% and HISS's by 11%) and by up to 1.3 in ZnO, though changes over 0.2 eV within a host all had the right sign. Ten widths in GaN were within 11% on average, but their order was unreliable.", "cross_sections": "Missed badly. 30 of 44 got a value. The 16 that release under three times their relaxation energy were off by a median factor of 10, and by up to 10⁵. The other 14 were off by a median factor of about 6,000, and by up to 10¹⁰ or more, nearly all too low, as were all 7 at attractive centres.", "barriers": "Missed. The cross-sections' own had a value for only 11, which missed by 0.02 eV on average, or as much as their size. Of the 16 classical barriers on the curves, 8 were under 0.1 eV, and the rest were 0.12 to 2.3 eV. So a high barrier or a small cross-section here doesn't show that the real capture is slow."}, "known_error": "A random sample, of 69 levels of 25 defects, was repeated in HSE06 in a cell about twice as large, at one k-point. In gaps over 2 eV the levels moved by 0.3% of the gap on average, the relaxation energies by 1.5% of their mean and the barriers by 5% of theirs. In narrower gaps those were 1.3%, 7% and 27%, the last mostly in a few cases. Cross-sections typically moved under twofold, but at worst by over 10⁵ (in Ge). By the later, fuller set of those repeats, about one in nine distances between the minima, and one in seven Huang–Rhys factors, moved by 10% or more. Searching 26 crossings in all coordinates changed their barriers by about 20% of their mean, and lowered 5 by over 0.1 eV. In a small cell, VASP's HSE06 repeated 172 sums of the two relaxation energies to 0.3% of their mean in the wider gaps, and to 0.5% in the narrower. In one more it ended in another electronic state, and was 55% higher. A barrier that rests on an extended curve is rough. Searching 61 defects again, with three times the random moves, found a lower state at 7 of their 183 stable charges (4%).", "definitions": "Q is the mass-weighted distance along the straight line from the higher charge's minimum (x = 0) to the lower's (x = 1). A charge's relaxation energy is its energy at the other's structure above its own minimum. Its phonon energy is from the cell's curvature along Q about that minimum, and its Huang–Rhys factor counts the phonons in its relaxation. A barrier on the curves is the least classical energy at which the two states meet, with the carrier at its band's edge. Tunnelling or a crossing off the line can make a real activation energy far lower, and a repulsive centre's field adds to it. Marcus's is (released − λ)²/4λ, for the mean relaxation energy λ, where the two are within twofold. A capture is inverted if it releases more than the final charge's relaxation energy. Light's energies are vertical ones, between the level and that band's edge. They're given where they lie in the gap and both charges keep the carrier on the defect, and don't show that it glows. A width is at half height, for a Gaussian. It takes one vibration along the line for all those in the cell, and so is narrower than they would give wherever soft and stiff ones both take part. A cross-section is for direct capture by many phonons alone, into one final structure, and is the coefficient over √(3kT/m), with the density-of-states mass. It leaves out capture through excited or hydrogen-like states, other vibrations, Auger capture and light, so a real one can be far larger. The carrier is taken to be in its band, though many oxides trap holes by themselves. A host's atom between the sites, with an empty site beside it, has sometimes just swung aside by about 1 Å, with its bonds whole. A small v is a vacancy.", "band_gap_eV": {"HSE06": 3.21, "DD-r²SCAN": 3.69, "HISS": 4.06, "r²SCAN": 2.36}, "level_above_valence_band_eV": {"HSE06": 1.97, "DD-r²SCAN": 2.27, "HISS": 2.44, "r²SCAN": 1.45}, "distance_between_the_minima_u½Å": {"HSE06": 1.7, "DD-r²SCAN": 1.71, "HISS": 1.77, "r²SCAN": 1.54}, "longest_move_of_an_atom_Å": {"HSE06": 0.21, "DD-r²SCAN": 0.21, "HISS": 0.24, "r²SCAN": 0.17}, "part_of_each_relaxation_energy_from_ions_beyond_the_cell_eV": 0.14, "states": [{"charge": -2, "net_spin_μB": 1, "structure_in_HSE06": "One Mg lies on a 4-fold site of Ga, with 4 N at 2.02 to 2.07 Å. One Li lies on a 4-fold site of Ga, with 4 N at 1.97 to 2.34 Å. Those two atoms are 3.30 Å apart.", "relaxation_energy_eV": {"HSE06": 0.67, "DD-r²SCAN": 0.71, "HISS": 0.82, "r²SCAN": 0.46}, "phonon_energy_meV": {"HSE06": 39, "DD-r²SCAN": 40, "HISS": 41, "r²SCAN": 37}, "Huang_Rhys_factor": {"HSE06": 15.0, "DD-r²SCAN": 16.0, "HISS": 18.0, "r²SCAN": 10.0}}, {"charge": -3, "net_spin_μB": 0, "structure_in_HSE06": "One Mg lies on a 4-fold site of Ga, with 4 N at 1.97 to 2.09 Å. One Li lies on a 4-fold site of Ga, with 4 N at 1.99 to 2.06 Å. Those two atoms are 3.11 Å apart.", "relaxation_energy_eV": {"HSE06": 0.79, "DD-r²SCAN": 0.81, "HISS": 0.89, "r²SCAN": 0.66}, "phonon_energy_meV": {"HSE06": 46, "DD-r²SCAN": 47, "HISS": 48, "r²SCAN": 45}, "Huang_Rhys_factor": {"HSE06": 16.0, "DD-r²SCAN": 16.0, "HISS": 17.0, "r²SCAN": 13.0}}], "electron_capture": {"reaction": "Li_Ga–Mg_Ga(-2) + e⁻ → Li_Ga–Mg_Ga(-3)", "centre": "repulsive", "energy_released_eV": {"HSE06": 1.25, "DD-r²SCAN": 1.43, "HISS": 1.62, "r²SCAN": 0.91}, "barrier_on_the_curves_eV": {"HSE06": 0.06, "r²SCAN": 0.02}, "Marcus's_barrier_eV": {"HSE06": 0.09, "DD-r²SCAN": 0.14, "HISS": 0.17, "r²SCAN": 0.06}, "emitted_light_eV": {"HSE06": 0.46, "DD-r²SCAN": 0.61, "HISS": 0.73, "r²SCAN": 0.25}, "its_width_at_0_K_eV": {"DD-r²SCAN": 0.48, "HISS": 0.5}, "absorbed_light_that_frees_the_carrier_eV": {"HSE06": 1.92, "DD-r²SCAN": 2.14, "HISS": 2.44, "r²SCAN": 1.37}, "direct_multiphonon_cross_section_at_300_K_cm²": {"HSE06": 4.2e-20, "DD-r²SCAN": 1.4e-20, "HISS": 5.9e-21, "r²SCAN": 9.9e-20}, "its_range_among_the_hybrids_in_decades": 0.9, "in_HSE06": {"coupling_eV_per_u½Å": 0.0055, "coupling_taken_at": "Li_Ga–Mg_Ga(-3)", "Sommerfeld_factor_at_300_K": 0.0017, "coefficient_at_300_K_cm³_per_s": 1.1e-12, "cross_section_cm²": {"150 K": 4.2e-21, "450 K": 1.3e-19}, "its_activation_energy_near_300_K_eV": 0.08}}, "hole_capture": {"reaction": "Li_Ga–Mg_Ga(-3) + h⁺ → Li_Ga–Mg_Ga(-2)", "centre": "attractive", "energy_released_eV": {"HSE06": 1.97, "DD-r²SCAN": 2.27, "HISS": 2.44, "r²SCAN": 1.45}, "barrier_rests_on_an_extended_curve_in": "HSE06, DD-r²SCAN, HISS and r²SCAN", "barrier_on_the_curves_eV": {"r²SCAN": "0.6 to 1.1, by where the extension begins"}, "Marcus's_barrier_eV": {"HSE06": 0.53, "DD-r²SCAN": 0.74, "HISS": 0.74, "r²SCAN": 0.36}, "emitted_light_eV": {"HSE06": 1.3, "DD-r²SCAN": 1.55, "HISS": 1.62, "r²SCAN": 1.0}, "its_width_at_0_K_eV": {"HSE06": 0.4, "DD-r²SCAN": 0.43, "HISS": 0.47, "r²SCAN": 0.31}, "absorbed_light_that_frees_the_carrier_eV": {"HSE06": 2.75, "DD-r²SCAN": 3.08, "HISS": 3.33, "r²SCAN": 2.11}, "doubts_on_the_cross_section": "An attractive centre often captures much faster through its hydrogen-like states.", "direct_multiphonon_cross_section_at_300_K_cm²": {"HSE06": 1.1e-19, "DD-r²SCAN": 2.7e-21, "HISS": 1.6e-21}, "its_range_among_the_hybrids_in_decades": 1.8, "in_HSE06": {"coupling_eV_per_u½Å": 0.025, "coupling_taken_at": "Li_Ga–Mg_Ga(-2)", "Sommerfeld_factor_at_300_K": 35.0, "coefficient_at_300_K_cm³_per_s": 1.1e-12, "cross_section_cm²": {"150 K": 6.6e-20, "450 K": 3.7e-19}, "its_activation_energy_near_300_K_eV": 0.05}}, "agreement_between_methods": {"the_level_lies": {"in the gap's upper half": "HSE06, DD-r²SCAN, HISS and r²SCAN"}, "the_lower_barrier_on_the_curves_is": {"the electron's": "HSE06, DD-r²SCAN and HISS"}, "the_electron's_capture_is": {"inverted": "HSE06, DD-r²SCAN, HISS and r²SCAN"}, "the_hole's_capture_is": {"inverted": "HSE06, DD-r²SCAN, HISS and r²SCAN"}, "range_of_λ_among_the_hybrids_as_percent_of_its_mean": 16}, "atoms_in_HSE06": {"orbital_that_takes_the_carrier": "By Löwdin's projections at x = 0.5 and one k-point, which can make like atoms differ, it has 70% on N6 (mostly p), and 3% on the half of the atoms that is furthest from the defect.", "bonds_and_near_distances_that_change_most_Å_from_-2_to_-3": ["N6–Li1 2.341 → 1.993", "N1–Li1 1.972 → 2.062", "N2–Li1 1.980 → 2.050", "N3–Li1 1.980 → 2.050", "Ga2–N6 1.903 → 1.838", "N6–Ga1 1.903 → 1.838"], "columns": "atom | place at x = 0, in Å from the defect's middle | move to x = 1, in Å | moments at x = 0 and 1, in μB | Bader charges likewise", "nearest_atoms": ["Mg1 | -0.81 0.47 1.36 | 0.07 -0.04 0.01 | 0.02 0.00 | 1.69 1.68", "Li1 | 0.81 -0.47 -1.36 | 0.03 -0.02 0.20 | 0.02 0.00 | 0.87 0.87", "N1 | -0.85 0.49 -1.81 | 0.00 0.00 -0.01 | 0.01 0.00 | -1.75 -1.73", "N2 | 2.49 0.48 -1.81 | 0.02 0.01 -0.03 | 0.02 0.00 | -1.74 -1.73", "N3 | 0.83 -2.40 -1.81 | 0.00 -0.02 -0.03 | 0.02 0.00 | -1.74 -1.73", "N4 | -2.46 -0.53 0.75 | 0.01 0.01 0.01 | 0.00 0.00 | -1.82 -1.81", "N5 | -0.77 2.39 0.75 | 0.00 -0.01 0.01 | 0.00 0.00 | -1.81 -1.81", "N6 | 0.92 -0.53 0.98 | -0.01 0.01 -0.14 | 0.72 0.00 | -1.37 -1.87", "N7 | -0.76 0.44 3.43 | -0.01 0.01 0.03 | 0.03 0.00 | -1.79 -1.80", "Ga1 | 0.84 -2.38 1.42 | 0.00 0.10 -0.03 | 0.03 0.00 | 1.68 1.66", "Ga2 | 2.48 0.45 1.42 | -0.09 -0.05 -0.03 | 0.03 0.00 | 1.68 1.66"]}, "curves_in_HSE06": {"columns": "x | Q in u½Å | the cell's energy in eV above its own minimum, of Li_Ga–Mg_Ga(-2) | of Li_Ga–Mg_Ga(-3). Brackets mark a point that the curve leaves out, as one charge's electrons are changing their state there or before it, and a dash one that wasn't obtained.", "points": ["-2.28 | -3.87 | 2.590 | 5.649", "-1.65 | -2.81 | 1.392 | 3.898", "-1.07 | -1.82 | 0.595 | 2.496", "-0.51 | -0.87 | 0.138 | 1.401", "0.00 | 0.00 | 0.000 | 0.645", "0.25 | 0.43 | 0.033 | 0.373", "0.50 | 0.85 | 0.133 | 0.171", "0.75 | 1.28 | 0.299 | 0.044", "1.00 | 1.70 | 0.525 | 0.000", "1.45 | 2.46 | (0.939) | 0.161", "1.85 | 3.15 | – | 0.636", "2.22 | 3.77 | – | 1.448", "2.56 | 4.36 | – | 2.664"]}, "host_crystal": {"primitive_cell_Å": ["3.1839 0.0000 0.0000", "-1.5920 2.7574 0.0000", "0.0000 0.0000 5.1846"], "supercell_matrix": [[3, -1, 1], [-2, -3, 2], [1, -2, -2]], "nearest_image_Å": 12.6, "means_over_directions_in_r²SCAN": {"optical_permittivity": 5.43, "static_permittivity": 9.95, "mean_longitudinal_optical_phonon_meV": 91}, "masses_of_one_band_and_valley_in_HSE06": {"electron": {"density_of_states": 0.2, "harmonic_mean": 0.2}, "hole": {"density_of_states": 1.4, "harmonic_mean": 0.51}}}, "notes_on_the_results": {"notes_with_values_in_HSE06_unless_they_name_another_method": ["In the search for starts this pair at -2 and -3 lay above its separated parts at every Fermi level, so there it isn't bound, and would last only while they can't move."]}, "run_times": ["HSE06 relaxation and search for lower electronic states in our DFT code, 3 runs (156 atoms): 25 to 31 s each on one H100.", "HSE06 in our DFT code: both charges' relaxations, the points of both curves, and the searches for lower electronic states (156 atoms): 186 s on one H100.", "HSE06 relaxation of the perfect supercell, and band edges in the primitive cell, in our DFT code (156 atoms): 19 s on one H200.", "HSE06 electron–phonon couplings with the band edges in our DFT code (156 atoms): 123 s on one H100.", "DD-r²SCAN in our DFT code: both charges' relaxations, the points of both curves, and the searches for lower electronic states (156 atoms): 197 s on one H100.", "DD-r²SCAN relaxation of the perfect supercell, and band edges in the primitive cell, in our DFT code (156 atoms): 17 s on one H200.", "HISS in our DFT code: both charges' relaxations, the points of both curves, and the searches for lower electronic states (156 atoms): 265 s on one H100.", "HISS relaxation of the perfect supercell, and band edges in the primitive cell, in our DFT code (156 atoms): 28 s on one H200.", "r²SCAN in our DFT code: both charges' relaxations, the points of both curves, and the searches for lower electronic states (156 atoms): 879 s on 32 vCPUs (AMD EPYC 9755).", "r²SCAN relaxation of the perfect supercell, and band edges in the primitive cell, in our DFT code (156 atoms): 12 s on one H200."]}